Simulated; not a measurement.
{"material": "amorphous SiO₂/largely crystalline HfO₂ with an oxide layer of 75% Nb and 25% Ba", "family": "dipole layers between amorphous silica and largely crystalline hafnia", "design": {"dopant": "Nb", "codopant": "Ba", "share": 25}, "added_cations_1e14_per_cm2": {"Ba": 1.81, "Nb": 5.44}, "method": "Learned potentials made this structure. NEP89 quenched the two films, and PET-MAD relaxed them, and then, with every mass set to 25 u, melted the middle of the stack at 5000 K, held it at 3200 K for 4.5 ps, cooled it to 1400 K in 9 ps and then to 100 K, and relaxed it. r²SCAN at 500 eV (PAW, Γ point, dipole correction) then relaxed it for up to 12 steps, towards 0.12 eV/Å. Atoms tagged 0 stayed where the potentials put them, and those tagged 2 moved as one body. The undoped stacks' and crystalline oxides' values were calculated beforehand in the DFT code, with the same PAW files. A threshold shift is the vacuum step of a blank, which is the same stack with a layer of HfO₂, less this stack's.", "check_against_measurements": "This method missed its check: for six elements, differences between mean shifts were 0.32 V off, where 0.25 was allowed and predicting no change gives 0.44. That supports a large change's direction, and not its size. The other quantities are unchecked. No measured shift was compared for Ba. No measured shift was compared for Nb.", "limits": "There is no silicon channel, gate metal or fixed charge, and the layer was put at the interface by hand. The potentials have no explicit long-range electrostatics. PET-MAD's energies favour large dipoles more than r²SCAN's do, so it probably exaggerates differences between layers. The slab's free faces can set its gap. The melt's height is fixed by an assumed volume for each oxide, which the added thickness mostly repeats.", "note": "This is one small glass. Its step scatters from glass to glass by 0.6 to 1.2 V, depending on the layer, so only the mean of many is a prediction. A state's shares are as the DFT code divides it among the atoms, and another division would give other shares.", "zero_of_the_shifts": "The blank only adds HfO₂ to HfO₂, which should shift nothing, yet its vacuum step lies 0.26 ± 0.05 V from that of the stack with no layer, for an unknown cause. So the zero of these shifts is unsure by about that much, and those from the blank were mostly more negative than the measured ones.", "threshold_shift_of_all_cells_V": {"mean": -0.672, "standard_error": 0.066, "cells": 127, "mean_from_the_stack_with_no_layer": -0.406}, "r2SCAN": {"vacuum_step_hafnia_less_silica_eV": -0.472, "slab_gap_eV": 3.464, "highest_filled_state_shares": {"Si": 0.0, "O": 0.95, "Hf": 0.05, "Nb": 0.0, "Ba": 0.0}, "lowest_empty_state_shares": {"Si": 0.02, "O": 0.32, "Hf": 0.01, "Nb": 0.65, "Ba": 0.0}, "threshold_shift_V": -0.932, "largest_force_left_eV_per_angstrom": 0.091, "dopants": {"Ba": {"effective_coordination_number": 5.8, "oxygen_bond_angstrom": 2.77, "share_of_its_oxygens_on_Si": 0.25, "share_of_its_oxygens_on_Hf": 0.67}, "Nb": {"effective_coordination_number": 4.42, "oxygen_bond_angstrom": 1.906, "share_of_its_oxygens_on_Si": 0.35, "share_of_its_oxygens_on_Hf": 0.5}}, "Si_O_Si_bridges": 43, "oxygens_on_one_Si": 10, "O_O_bonds": 0}, "structure_from_the_learned_potentials": {"cell_angstrom": [10.5, 10.5, 30.0], "elements": "Si O Si O O Si Si O Si O O O O Si O Si O O O O Si O Si O O Si Si Si O O O O Si O O Si O O O Si O O O Si O Si O O O O O O O Si Si O O O O O O O Si Si Si O Si O O Si O O O Hf O O O Hf Hf O Hf O O O O O O O O O O Hf O O O Hf O O O Hf O O O O O Hf O O O Hf O Hf O Hf Hf O Hf O O O O O Hf Hf O Hf Hf O O O Hf O Hf Hf O O Hf O O O Hf O Hf Hf O O O O Nb O O Nb Nb O Nb O O O O Ba O Nb O O O O Ba O Nb", "tags": "0000110001101111111110100001111010101101010011010100110011100000000011001221112122121221222111111121221122212212212212111222111122122112212221111111111111111111111111111", "positions_angstrom": [[4.75, 7.036, 8.772], [2.42, 5.132, 6.026], [0.911, 1.338, 6.291], [9.968, 1.146, 5.522], [7.152, 0.296, 11.99], [7.359, 5.708, 9.416], [4.015, 5.354, 6.404], [6.361, 6.863, 8.982], [9.177, 10.267, 5.955], [10.099, 8.397, 9.712], [3.91, 6.181, 18.936], [8.077, 5.046, 8.125], [8.366, 4.089, 17.064], [3.945, 8.829, 13.049], [6.419, 4.615, 10.13], [8.718, 8.093, 10.54], [2.339, 5.436, 10.741], [7.368, 8.989, 10.201], [5.147, 9.111, 11.969], [2.189, 8.104, 9.953], [1.372, 4.714, 9.537], [4.184, 5.686, 8.013], [2.918, 6.97, 10.898], [8.884, 2.545, 8.237], [4.571, 6.675, 5.616], [6.017, 2.934, 6.379], [1.333, 4.062, 6.62], [6.212, 9.852, 10.998], [0.08, 10.193, 13.059], [7.596, 3.488, 12.06], [1.576, 1.38, 11.628], [9.097, 10.41, 7.595], [0.227, 2.098, 11.074], [2.568, 8.235, 5.635], [2.805, 9.991, 12.991], [8.727, 3.839, 7.264], [1.587, 1.444, 14.324], [5.264, 0.088, 9.862], [7.56, 3.459, 6.174], [7.611, 3.536, 13.674], [10.188, 4.301, 6.627], [6.664, 1.998, 10.02], [1.618, 2.688, 5.785], [0.97, 7.788, 8.988], [0.752, 6.119, 8.976], [1.536, 0.506, 13.036], [4.386, 8.223, 7.712], [9.735, 2.097, 12.35], [6.209, 0.022, 7.631], [9.922, 1.047, 10.065], [0.701, 8.116, 7.453], [10.209, 9.089, 5.435], [0.547, 3.566, 10.385], [4.691, 3.765, 13.46], [6.171, 10.5, 6.001], [0.667, 1.459, 7.891], [8.424, 6.493, 10.357], [3.845, 5.16, 13.47], [4.385, 7.055, 10.312], [5.818, 1.536, 5.54], [7.659, 10.104, 5.425], [1.819, 3.884, 8.142], [4.148, 8.184, 6.089], [5.887, 1.155, 8.741], [1.2, 8.951, 6.149], [4.926, 4.071, 5.987], [9.696, 1.158, 8.481], [5.078, 9.391, 5.5], [0.159, 8.748, 15.519], [6.395, 3.262, 11.0], [1.77, 10.483, 6.161], [5.759, 2.565, 7.95], [4.291, 7.826, 20.765], [4.341, 2.508, 24.15], [0.341, 9.512, 22.562], [6.678, 4.277, 20.878], [1.19, 4.355, 20.814], [5.488, 9.584, 20.469], [7.007, 7.758, 23.048], [0.45, 2.881, 16.363], [4.344, 6.007, 24.149], [3.198, 0.759, 24.572], [9.538, 7.984, 20.453], [5.64, 7.756, 24.52], [1.351, 6.185, 18.755], [0.343, 6.01, 22.562], [5.592, 9.51, 22.564], [9.529, 8.072, 17.806], [0.388, 4.258, 24.517], [8.117, 2.508, 22.759], [8.12, 6.008, 22.757], [2.573, 4.438, 18.831], [6.779, 7.537, 20.855], [10.499, 5.86, 16.432], [4.13, 4.018, 20.131], [5.332, 5.982, 20.435], [9.798, 0.464, 19.692], [1.471, 0.7, 20.982], [8.448, 4.258, 24.57], [0.204, 6.216, 20.449], [5.589, 2.509, 22.563], [3.199, 7.759, 24.571], [1.602, 2.719, 18.873], [1.647, 7.742, 20.906], [0.338, 2.507, 22.559], [9.593, 2.507, 24.147], [3.197, 4.259, 24.575], [4.372, 9.281, 18.769], [5.639, 4.257, 24.519], [9.596, 9.507, 24.15], [6.882, 0.875, 20.934], [9.592, 6.007, 24.147], [0.391, 0.759, 24.519], [7.749, 4.19, 18.995], [1.756, 4.258, 23.046], [2.869, 9.509, 22.76], [8.504, 8.998, 16.353], [5.592, 6.008, 22.562], [7.166, 9.52, 19.303], [9.03, 5.686, 19.501], [9.049, 2.805, 19.642], [8.45, 0.76, 24.574], [4.343, 9.508, 24.149], [7.006, 0.758, 23.049], [6.512, 2.448, 18.803], [0.411, 9.484, 20.402], [7.907, 7.557, 19.063], [2.984, 4.149, 16.889], [2.866, 2.509, 22.761], [2.87, 6.007, 22.76], [5.335, 2.41, 20.498], [5.639, 0.76, 24.521], [1.756, 0.758, 23.045], [0.978, 7.577, 16.982], [3.027, 1.312, 16.702], [8.118, 9.509, 22.766], [1.758, 7.758, 23.046], [4.359, 0.752, 20.462], [8.449, 7.755, 24.574], [0.39, 7.76, 24.518], [7.005, 4.258, 23.046], [6.551, 5.92, 18.775], [7.964, 0.905, 19.042], [0.419, 2.324, 20.324], [8.567, 7.422, 14.738], [6.156, 4.115, 14.162], [0.481, 6.836, 13.075], [1.213, 4.316, 14.356], [2.359, 2.597, 15.721], [8.925, 8.452, 12.096], [3.003, 7.835, 17.235], [3.077, 7.968, 19.163], [8.629, 0.661, 13.086], [5.034, 3.207, 11.941], [2.003, 5.823, 13.785], [8.043, 0.281, 17.15], [4.515, 8.532, 14.492], [2.159, 6.759, 15.272], [7.798, 1.974, 14.177], [4.943, 10.219, 16.432], [8.823, 4.392, 14.264], [9.856, 8.193, 13.766], [1.39, 8.951, 18.71], [6.971, 8.036, 17.112], [8.447, 9.907, 14.432], [3.91, 2.769, 14.446], [4.956, 6.361, 16.176], [3.042, 7.484, 12.433], [9.823, 4.268, 15.908]]}, "structure_after_r2SCAN": {"cell_angstrom": [10.5, 10.5, 30.0], "elements": "Si O Si O O Si Si O Si O O O O Si O Si O O O O Si O Si O O Si Si Si O O O O Si O O Si O O O Si O O O Si O Si O O O O O O O Si Si O O O O O O O Si Si Si O Si O O Si O O O Hf O O O Hf Hf O Hf O O O O O O O O O O Hf O O O Hf O O O Hf O O O O O Hf O O O Hf O Hf O Hf Hf O Hf O O O O O Hf Hf O Hf Hf O O O Hf O Hf Hf O O Hf O O O Hf O Hf Hf O O O O Nb O O Nb Nb O Nb O O O O Ba O Nb O O O O Ba O Nb", "tags": "0000110001101111111110100001111010101101010011010100110011100000000011001221112122121221222111111121221122212212212212111222111122122112212221111111111111111111111111111", "positions_angstrom": [[4.75, 7.036, 8.772], [2.42, 5.132, 6.026], [0.911, 1.338, 6.291], [9.968, 1.146, 5.522], [7.217, 0.24, 11.973], [7.377, 5.717, 9.425], [4.015, 5.354, 6.404], [6.361, 6.863, 8.982], [9.177, 10.267, 5.955], [10.116, 8.413, 9.683], [4.28, 5.825, 18.832], [8.077, 5.046, 8.125], [8.659, 3.789, 16.932], [4.114, 8.716, 12.999], [6.511, 4.577, 10.159], [8.742, 8.126, 10.518], [2.354, 5.402, 10.749], [7.422, 9.019, 10.112], [5.287, 8.969, 11.887], [2.184, 8.081, 9.975], [1.378, 4.692, 9.549], [4.184, 5.686, 8.013], [2.923, 6.944, 10.899], [8.884, 2.545, 8.237], [4.571, 6.675, 5.616], [6.017, 2.934, 6.379], [1.333, 4.062, 6.62], [6.278, 9.844, 10.962], [0.318, 10.018, 12.945], [7.798, 3.347, 11.966], [1.709, 1.28, 11.506], [9.097, 10.41, 7.595], [0.328, 2.016, 11.064], [2.568, 8.235, 5.635], [3.021, 9.908, 12.856], [8.727, 3.839, 7.264], [1.789, 1.306, 14.207], [5.273, 0.115, 9.884], [7.56, 3.459, 6.174], [7.822, 3.33, 13.586], [10.188, 4.301, 6.627], [6.817, 1.93, 9.925], [1.618, 2.688, 5.785], [0.97, 7.788, 8.988], [0.764, 6.107, 8.99], [1.73, 0.387, 12.912], [4.386, 8.223, 7.712], [9.918, 1.945, 12.392], [6.209, 0.022, 7.631], [9.945, 1.021, 10.059], [0.701, 8.116, 7.453], [10.209, 9.089, 5.435], [0.597, 3.51, 10.392], [4.894, 3.547, 13.386], [6.171, 10.5, 6.001], [0.667, 1.459, 7.891], [8.438, 6.524, 10.357], [4.026, 4.926, 13.34], [4.378, 7.006, 10.296], [5.818, 1.536, 5.54], [7.659, 10.104, 5.425], [1.819, 3.884, 8.142], [4.148, 8.184, 6.089], [5.887, 1.155, 8.741], [1.2, 8.951, 6.149], [4.926, 4.071, 5.987], [9.696, 1.158, 8.481], [5.078, 9.391, 5.5], [0.448, 8.476, 15.368], [6.567, 3.166, 10.943], [1.77, 10.483, 6.161], [5.759, 2.565, 7.95], [4.694, 7.472, 20.644], [4.761, 2.152, 24.026], [0.76, 9.156, 22.438], [7.089, 3.923, 20.762], [1.61, 4.012, 20.667], [5.891, 9.222, 20.345], [7.427, 7.402, 22.923], [0.741, 2.656, 16.294], [4.763, 5.651, 24.025], [3.618, 0.403, 24.448], [9.953, 7.634, 20.338], [6.06, 7.4, 24.395], [1.705, 5.851, 18.615], [0.763, 5.654, 22.437], [6.011, 9.155, 22.439], [9.907, 7.834, 17.71], [0.808, 3.902, 24.392], [8.537, 2.152, 22.634], [8.539, 5.652, 22.632], [2.939, 4.1, 18.749], [7.186, 7.18, 20.741], [10.748, 5.622, 16.331], [4.534, 3.67, 20.014], [5.727, 5.624, 20.319], [10.216, 0.127, 19.556], [1.882, 0.341, 20.857], [8.867, 3.902, 24.445], [0.595, 5.875, 20.328], [6.008, 2.153, 22.439], [3.619, 7.403, 24.447], [2.024, 2.346, 18.751], [2.063, 7.395, 20.766], [0.758, 2.151, 22.435], [10.012, 2.151, 24.022], [3.616, 3.903, 24.45], [4.784, 8.904, 18.628], [6.058, 3.901, 24.395], [10.015, 9.151, 24.026], [7.292, 0.534, 20.817], [10.012, 5.651, 24.023], [0.811, 0.403, 24.394], [8.143, 3.845, 18.884], [2.176, 3.902, 22.922], [3.289, 9.153, 22.635], [8.841, 8.715, 16.266], [6.011, 5.652, 22.438], [7.587, 9.168, 19.222], [9.429, 5.347, 19.37], [9.462, 2.471, 19.512], [8.869, 0.404, 24.45], [4.763, 9.152, 24.024], [7.426, 0.402, 22.924], [6.909, 2.107, 18.693], [0.814, 9.147, 20.277], [8.303, 7.206, 18.958], [3.328, 3.852, 16.795], [3.286, 2.153, 22.637], [3.29, 5.651, 22.635], [5.743, 2.064, 20.384], [6.059, 0.404, 24.397], [2.175, 0.402, 22.92], [1.312, 7.291, 16.874], [3.287, 0.96, 16.549], [8.538, 9.153, 22.642], [2.177, 7.402, 22.921], [4.779, 0.399, 20.317], [8.868, 7.4, 24.449], [0.81, 7.404, 24.394], [7.425, 3.902, 22.921], [6.932, 5.573, 18.668], [8.363, 0.574, 18.96], [0.833, 1.962, 20.194], [8.792, 7.273, 14.551], [6.361, 3.928, 14.068], [0.668, 6.655, 12.902], [1.352, 4.119, 14.24], [2.628, 2.315, 15.67], [9.0, 8.554, 12.055], [3.348, 7.45, 17.111], [3.468, 7.613, 19.039], [8.809, 0.431, 12.996], [5.221, 2.999, 11.87], [2.188, 5.578, 13.632], [8.335, -0.027, 17.07], [4.708, 8.432, 14.43], [2.375, 6.519, 15.107], [7.969, 1.772, 14.083], [5.358, 10.037, 16.357], [9.028, 4.192, 14.18], [10.121, 8.033, 13.633], [1.789, 8.629, 18.58], [7.357, 7.691, 17.018], [8.723, 9.796, 14.424], [4.156, 2.531, 14.371], [5.288, 6.067, 16.059], [3.172, 7.385, 12.434], [10.106, 4.024, 15.78]]}, "run_times": ["melt and quench of 2 cells with the learned potential PET-MAD, 64 runs (169 atoms): 2,236 to 5,344 s each on 4 vCPUs (AMD EPYC, Intel Xeon).", "r²SCAN relaxation, 127 runs (169 atoms): 127 to 1,087 s each on 16 vCPUs (AMD EPYC, Intel Xeon).", "HSE06 single point, 4 runs (169 atoms): 777 to 958 s each on 16 vCPUs (Intel Xeon)."]}